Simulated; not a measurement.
{"fragment": "SiOC(CH3)(CHC(CH3)(O))", "formula": "SiC5H7O2", "face": "ScSi(010)", "about": "Part of a network of reactions for the thermal atomic layer deposition of ScSi on itself. The slab was cut from the crystal at rev-vdW-DF2's lattice (a = 3.975, b = 9.870, c = 3.658 Å), and is 7.6 Å thick, with its lowest 50% of atoms held and Sc and Si outermost. In rev-vdW-DF2 it had the lowest surface energy of 26 endings of 9 low-index faces that aren't polar, each in its smallest cell, at chemical potentials midway between those of the film's equilibria with its two neighbouring solids. In rev-vdW-DF2's tests of this slab with Cl, CO and an adatom, a finer k-mesh than the energies' moved an energy of adsorption by up to 0.01 eV (0.6%), a wider cell (where the site was the same) by 0.007 eV (0.3%), and more held layers by 0.02 eV (1.1%), where the percentages are of those energies' mean size. Its low work function can bring the program's warning of density in the vacuum, but 7.5 Å more vacuum moved the energies of HN(CH₃)₂, CH₃ and Br by at most 0.001 eV (0.1% of their binding).", "method": "Plane-wave PAW DFT. rev-vdW-DF2 made the structures and vibrations, from starts that learned potentials proposed, and r²SCAN+rVV10, optB88-vdW and RPBE are single points on those structures. optB88-vdW is close kin to rev-vdW-DF2, so their agreement shows little, and RPBE has no dispersion, so it binds large fragments too weakly. A star marks what is adsorbed. Each fragment is alone in its cell on a clean face, where a film that grows is crowded and rough. Energies are electronic, with no zero-point energy unless they say so. The slab is Sc32Si32, with its lowest 32 atoms held, in a cell of 1.16 nm² by 25 Å, with a dipole correction. Its k-mesh is 2×2 shifted for structures and 3×3 for energies, which are extrapolated from a Gaussian smearing of 0.2 eV. Each energy had a search for lower electronic states. rev-vdW-DF2's also tested for a magnet, and the other methods have spin only where it found one. Free molecules and solids were relaxed in rev-vdW-DF2 too, in cells and meshes of their own, and each method has one cutoff for them and the slab. Atoms count as bonded within 1.22 times the sum of their covalent radii plus 0.1 Å, and hollows of different stacking aren't told apart. Wavenumbers are with the slab held still, so by the reduced mass the stretch of a bond to one of its atoms is too low, by up to about half where that atom is much the lighter.", "search": "The learned potential PET-MAD relaxed 112 starts, which were made by docking it at random sites. It then tried 96 changes to the lowest. Another learned potential relaxed 144 more starts. DFT relaxed 5 of the proposed structures.", "known_errors": ["Against 9 binding energies of H, O and small molecules on Ru, Rh and Ir, derived from measurements, the mean absolute error was 0.33 eV (29% of the mean size) in rev-vdW-DF2, 0.49 (43%) in r²SCAN+rVV10, 0.33 (29%) in optB88-vdW and 0.29 (25%) in RPBE. In rev-vdW-DF2, all of them were too strong. RPBE's error is mostly that of NH₃ and two alkanes, which it binds too weakly or not at all. In rev-vdW-DF2, 7 differences between them of over 0.2 eV (0.61 on average) were 25% off, and 100% had the right sign. So rev-vdW-DF2 missed our pass mark (0.2 eV and 25%, with differences under 50% off and 85% right in sign). Trends between faces are barely tested. No measured case had a halogen, a precursor or a large ligand, or was on Mo or a compound.", "A random 75 early fragments were searched again, about three times as hard and from another seed. In rev-vdW-DF2 that found a state over 0.1 eV lower (3% of a mean formation energy) in 6 of them, by at most 0.8 eV. The larger ones among them had had about 50 to 65 starts on PET-MAD, where later ones have 112."], "first_starts_that_became_something_else_on_PET-MAD": {"acac* + Si*": 23, "cyclo[C(CH3)(O)CHC(CH3)OSi]*": 5, "cyclo[C(CH3)CHC(CH3)OSiO]*": 4, "[CH3][C]1[CH][C]2([CH3])[O][Si]2[O]1*": 3, "others": 7}, "formation_energy_eV": {"reaction": "5 CH4(g) + 2 H2O(g) + SiH4(g) → SiOC(CH3)(CHC(CH3)(O))* + 10.5 H2(g)", "rev-vdW-DF2": 2.39, "r²SCAN+rVV10": 3.1, "optB88-vdW": 2.16, "RPBE": 4.9, "range": "2.74 eV, 87% of their mean size (0.94 eV without RPBE)", "signs": "agree"}, "in_rev-vdW-DF2": {"bonded": "O to 1 Sc (×2); C to 1 Sc; C to 2 Sc; Si to 3 Sc and 1 Si", "bonds_to_the_slab_Å": {"O6–Sc(s)": [2.01], "C7–Sc(s)": [2.46], "C9–Sc(s)": [2.5, 2.75], "O14–Sc(s)": [2.21], "Si15–Si(s)": [2.39], "Si15–Sc(s)": [2.75, 2.88, 3.08]}, "own_bonds_Å": {"C1–C5": 1.5, "C5–O6": 1.32, "C5–C7": 1.39, "C7–C9": 1.46, "C9–C10": 1.52, "C9–O14": 1.43, "O14–Si15": 1.83}, "bader_charge_e": -1.88, "bader_charges_e": {"C1": 0.02, "C5": 0.62, "O6": -1.22, "C7": -0.21, "C9": 0.18, "C10": -0.01, "O14": -1.3, "Si15": 0.01}, "work_function_eV": {"clean": 2.93, "with_it": 3.48}, "d_band_centre_of_the_bonded_atoms_when_clean_eV": 1.38, "largest_move_of_a_slab_atom_Å": 0.34, "wavenumbers_cm-1": "84 92 120 125 169 179 187 218 232 249 272 294 311 332 399 417 464 544 576 596 716 790 909 954 984 997 999 1066 1175 1199 1319 1330 1341 1402 1410 1419 1438 1492 2800 2911 2916 2968 2978 3023 3042", "poses_and_their_eV_above_it_on_the_structures_mesh": [["O to 1 Sc (×2); C to 1 Sc; C to 2 Sc; Si to 3 Sc and 1 Si", 0.0], ["O to 1 Sc (×2); C to 1 Sc (×2); C to 2 Sc; Si to 3 Sc and 1 Si", 0.08], ["C to 1 Sc (×3); O to 1 Sc (×2); C to 2 Sc; H to 1 Sc; Si to 3 Sc and 1 Si", 0.09], ["O to 1 Sc; C to 1 Sc; O to 2 Sc; Si to 4 Sc and 1 Si", 0.34], ["O to 2 Sc (×2); C to 1 Sc; Si to 4 Sc and 1 Si", 0.38]], "structure_Å": "C1 0.00 0.00 3.34; H2 0.54 0.90 3.66; H3 -0.39 -0.52 4.23; H4 -0.87 0.29 2.73; C5 0.87 -0.95 2.57; O6 0.25 -2.00 2.05; C7 2.25 -0.74 2.49; H8 2.64 0.15 2.99; C9 3.25 -1.70 2.00; C10 3.11 -3.11 2.54; H11 2.09 -3.48 2.36; H12 3.84 -3.82 2.09; H13 3.30 -3.12 3.63; O14 4.61 -1.29 2.16; Si15 5.21 0.36 1.65; Sc(s) -0.33 -2.55 0.21; Sc(s) 2.18 0.04 0.16; Sc(s) 4.91 -2.37 0.26; Si(s) 4.79 0.14 -0.69; Sc(s) 4.55 2.71 0.13; Sc(s) 7.45 0.14 0.07"}, "run_times": ["a search for a fragment's poses with the learned potential PET-MAD (79 atoms): 771 s on 16 vCPUs (AMD EPYC).", "relaxations with a learned potential, and not DFT (79 atoms): 41 s on one shared H100.", "rev-vdW-DF2 relaxation of a slab, 6 runs (64 to 79 atoms): 66 to 398 s each on 16 vCPUs (AMD EPYC, Intel Xeon).", "rev-vdW-DF2 single point on a slab, with a search for lower electronic states, 4 runs (64 to 79 atoms): 26 to 537 s each on 16 vCPUs (AMD EPYC, Intel Xeon).", "r²SCAN+rVV10 single point on a slab, with a search for lower electronic states, 2 runs (64 to 79 atoms): 99 to 160 s each on 16 vCPUs (AMD EPYC).", "optB88-vdW single point on a slab, with a search for lower electronic states, 2 runs (64 to 79 atoms): 34 to 56 s each on 16 vCPUs (AMD EPYC).", "RPBE single point on a slab, with a search for lower electronic states, 2 runs (64 to 79 atoms): 33 to 48 s each on 16 vCPUs (AMD EPYC, Intel Xeon).", "rev-vdW-DF2 force constants of an adsorbate by finite differences in the DFT code, 3 runs (79 atoms): 465 to 633 s each on 16 vCPUs (AMD EPYC, Intel Xeon)."]}